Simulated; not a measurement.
{"formula": "Na6MnSe4", "space_group": "P6_3mc", "property": "altermagnetism and spin splitting", "method": {"name": "r²SCAN+rVV10", "program": "dft", "known_error": "Its classing of a given order agreed with a second analysis for all 137 antiferromagnets in our tests, so it is as sure as the calculated order and structure."}, "notes": ["These values belong to the calculated collinear order, which may well not be the real one, and another order would have others.", "In the calculated order, spins are opposed in half of the Mn–Mn pairs at 6.45 Å and in all at 7.14 Å. The real crystal's pattern can be another.", "The remaining notes are on the crystal's structure and ground state.", "Without a U, the gap in r²SCAN+rVV10 of a compound with moments on an open d shell can be several times too narrow.", "r²SCAN+rVV10 can choose the wrong magnetic order, or give one to a crystal that really has none."], "values": {"is_altermagnet": false, "largest_spin_moment_within_a_sphere_μB": 4.21, "best_other_order_less_best_altermagnet_meV_per_magnetic_atom": -0.9}, "structure": {"cell": {"a": 9.308, "c": 7.144}, "sites": [["Na", "6c", 0.1476, 0.8524, 0], ["Na", "6c", 0.4702, 0.5298, 0.3298], ["Mn", "2b", "1/3", "2/3", 0.7099], ["Se", "2b", "1/3", "2/3", 0.0635], ["Se", "6c", 0.1849, 0.8151, 0.6011]], "relaxed_in": "r²SCAN+rVV10", "starting_structure": "a measured one from the Crystallography Open Database"}, "ground_state": {"method": "r²SCAN+rVV10", "program": "dft", "energy_above_hull_meV_per_atom": 0, "magnetic_order": "antiferromagnetic"}, "notes_on_the_results": {"notes": ["It isn't an altermagnet, since a translation takes one spin's atoms to the other's, which makes the two spins' bands the same at every k-point. Of the orders that were searched, the best altermagnet lies 0.9 meV per Mn higher. That compares the best order of each sort on the structure and k-points of the search's rougher runs, and so leaves out what each gains by relaxing."]}}